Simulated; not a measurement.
{"property": "segregation of a dopant, solute or vacancy to a planar fault", "host": "Cu", "host_structure": "fcc", "fault": "intrinsic stacking fault on (1 1 1)", "guest": "Hf on a site of Cu", "series": ["Guests on sites of Cu at the intrinsic stacking fault on (1 1 1) in fcc Cu"], "definition": "A segregation energy is that of the cell with the guest at a site, less that with it at the reference, 11.4 Å from the fault's middle. A negative one means that the fault binds the guest.", "method": "r²SCAN, with plane waves and PAW, in a fixed periodic cell of 132 sites, in which the faults lie 23 Å apart and the guest 8.8 Å from its images. The learned potential PET-MAD, which knows no charge, relaxed 15 starts, with the guest or its neighbours pushed off each site. r²SCAN relaxed every atom, from each ideal site, keeping each start's symmetry. The plane waves faded out smoothly about a cutoff of 450 eV, with Gaussian smearing of 0.2 eV, and energies are taken to zero width. It was relaxed on 4×4×1 k-points, and its energy is on 7×7×2. The DFT code's search for lower electronic states ran on each final structure, on the coarser mesh, and included magnetic ones. PBEsol and RPBE repeated the main sites as single points on r²SCAN's structures, at 360 and 360 eV. The structures were scaled by 0.997 for PBEsol and 1.027 for RPBE, which brings the pure host to that functional's own volume. There is no spin–orbit coupling, and no vibration or temperature. Neighbours are listed out to 3.08 Å, or to 1.22 times the nearest one's distance if that is more.", "known_errors": "No segregation energy has been checked directly. The changes that they imply in an intrinsic fault's energy missed their check against four measured alloys of Cu and Ag, with 5 to 10% of solute: all fell, as measured, but the median error was 75% (8 mJ/m²), and the three of Cu fell too far. Wider or longer cells, or denser k-meshes, moved the energies of ten substitutional solutes in nonmagnetic elemental metals by 0.005 eV (5%) on average, and at most by 0.02. Larger cells weren't tried in compounds. A search with three times the starts and no symmetry changed one of 13 cases drawn at random, none of them an interstitial, by over 0.01 eV. That was Ni in TiN, by 0.06, which can leave its site in several directions. A metal's expansion is an estimate, corrected by the finer mesh's stress and a guessed stiffness, and can differ by 0.05 Å from its relaxed structure's.", "segregation_energy_on_the_site_nearest_the_fault's_middle_eV": {"r2SCAN": -0.035, "PBEsol": -0.035, "RPBE": -0.027}, "agreement": "The methods agree on the sign. They span 0.008, or 25% of their mean size.", "sites": [{"height_ang": -1.04, "segregation_energy_eV": {"r2SCAN": -0.035, "PBEsol": -0.035, "RPBE": -0.027}, "r2SCAN": {"without_the_guest": {"stacking": "hexagonal", "neighbours_ang": "9 Cu at 2.529, 3 Cu at 2.535", "bader_charge_e": 0.0}, "neighbours_ang": "6 Cu at 2.610, 3 Cu at 2.631, 3 Cu at 2.640", "move_off_the_site_ang": 0.01, "bader_charge_e": 1.56, "segregation_on_the_coarser_mesh_eV": -0.028}}, {"height_ang": -3.1, "segregation_energy_eV": {"r2SCAN": -0.034, "PBEsol": -0.034, "RPBE": -0.023}, "r2SCAN": {"without_the_guest": {"stacking": "cubic", "neighbours_ang": "12 Cu at 2.528", "bader_charge_e": 0.0}, "neighbours_ang": "6 Cu at 2.608, 3 Cu at 2.625, 3 Cu at 2.635", "move_off_the_site_ang": 0.01, "bader_charge_e": 1.55, "segregation_on_the_coarser_mesh_eV": -0.027}}, {"height_ang": -5.17, "segregation_energy_eV": {"r2SCAN": -0.009}, "r2SCAN": {"without_the_guest": {"stacking": "cubic", "neighbours_ang": "12 Cu at 2.528", "bader_charge_e": 0.0}, "neighbours_ang": "6 Cu at 2.608, 6 Cu at 2.629", "move_off_the_site_ang": 0.0, "bader_charge_e": 1.55, "segregation_on_the_coarser_mesh_eV": 0.011}}, {"height_ang": -9.3, "segregation_energy_eV": {"r2SCAN": -0.003}, "r2SCAN": {"without_the_guest": {"stacking": "cubic", "neighbours_ang": "12 Cu at 2.528", "bader_charge_e": 0.0}, "neighbours_ang": "6 Cu at 2.608, 6 Cu at 2.629", "move_off_the_site_ang": 0.0, "bader_charge_e": 1.55, "segregation_on_the_coarser_mesh_eV": -0.004}}, {"height_ang": 11.36, "role": "the reference", "stands_at_eV": 0.0, "r2SCAN": {"without_the_guest": {"stacking": "cubic", "neighbours_ang": "12 Cu at 2.528", "bader_charge_e": 0.0}, "neighbours_ang": "6 Cu at 2.608, 6 Cu at 2.630", "move_off_the_site_ang": 0.0, "bader_charge_e": 1.55}}], "change_in_the_fault's_energy_for_each_percent_of_those_sites_mJ_per_m2": {"about": "It's an estimate for dilute guests spread at random, with no segregation. One part sums the energies on the 6 atomic planes of Cu nearest the fault, and is uncertain by about 0.9, from the reference alone. The other is from the fault's own stress, as each per cent changes the lattice by +0.317%, taken as alike along all axes.", "r2SCAN": -3.5, "its_parts": {"from_the_sites": -4.5, "from_the_lattice": 1.0}}, "relaxation_volume_at_the_reference_from_the_cell's_pressure_r2SCAN_ang3": 10.9, "clean_fault_r2SCAN": {"energy_mJ_per_m2": 50.4, "expansion_along_the_normal_ang": 0.01, "volume_for_each_site_ang3": 11.43}, "perfect_crystal_r2SCAN": {"space_group": "Fm-3m (225)", "unstrained_cell_to_which_the_indices_refer": {"a_ang": 3.576, "b_ang": 3.576, "c_ang": 3.576, "alpha": 90.0, "beta": 90.0, "gamma": 90.0}, "bulk_modulus_at_fixed_shape_and_sites_GPa": 162}, "structures_r2SCAN": {"about": "The atoms are those nearest the guest, in Å from it, with z along the fault's normal.", "cell_ang": [[7.585, -4.379, 0.0], [0.0, 8.759, 0.0], [0.0, 0.0, 22.719]], "at_a_height_of_-1.04_ang": ["Hf 0.000 0.000 0.000", "Cu 1.328 2.247 -0.011", "Cu 2.610 0.027 -0.011", "Cu -1.282 -2.273 -0.011", "Cu 1.282 -2.273 -0.011", "Cu -2.610 0.027 -0.011", "Cu -1.328 2.247 -0.011", "Cu 1.313 0.758 2.150", "Cu 0.000 -1.517 2.150", "Cu -1.313 0.758 2.150", "Cu 1.307 0.754 -2.167", "Cu 0.000 -1.509 -2.167", "Cu -1.307 0.754 -2.167", "Cu -2.500 -1.443 2.066", "Cu 2.500 -1.443 2.066", "Cu 0.000 2.887 2.066", "Cu -2.499 -1.443 -2.074", "Cu 2.499 -1.443 -2.074", "Cu 0.000 2.886 -2.074", "Cu 0.000 0.000 4.163", "Cu -3.773 -2.178 -0.009", "Cu 0.000 4.357 -0.009", "Cu 3.773 -2.178 -0.009", "Cu 1.262 -3.676 2.084", "Cu -2.552 2.931 2.084", "Cu 1.258 -3.677 -2.099", "Cu -2.556 2.928 -2.099", "Cu -1.265 -0.731 -4.184", "Cu 0.000 1.461 -4.184", "Cu 1.265 -0.731 -4.184"], "at_the_reference": ["Hf 0.000 0.000 0.000", "Cu 1.304 2.258 0.000", "Cu 2.608 0.000 0.000", "Cu -1.304 -2.258 0.000", "Cu 1.304 -2.258 0.000", "Cu -2.608 0.000 0.000", "Cu -1.304 2.258 0.000", "Cu 1.309 0.756 -2.152", "Cu -1.309 -0.756 2.152", "Cu 1.309 -0.756 2.152", "Cu 0.000 -1.511 -2.152", "Cu 0.000 1.511 2.152", "Cu -1.309 0.756 -2.152", "Cu 2.508 1.448 2.070", "Cu -2.508 -1.448 -2.070", "Cu 0.000 -2.896 2.070", "Cu 2.508 -1.448 -2.070", "Cu -2.508 1.448 2.070", "Cu 0.000 2.896 -2.070", "Cu 3.793 2.190 0.000", "Cu 0.000 4.379 0.000", "Cu 3.793 -2.190 0.000", "Cu 2.550 -2.929 2.084", "Cu 1.261 -3.673 -2.084", "Cu -1.261 3.673 2.084", "Cu -2.550 2.929 -2.084", "Cu 1.265 0.730 4.169", "Cu -1.265 -0.730 -4.169", "Cu 0.000 -1.461 4.169", "Cu 1.265 -0.730 -4.169"]}, "run_times": ["r²SCAN relaxation of the perfect crystal, in the DFT code (1 atoms): 12 s on 8 vCPUs (AMD EPYC).", "r²SCAN relaxation of a fault, with single points of it and of the perfect crystal, in the DFT code (11 atoms): 221 s on 16 vCPUs (AMD EPYC).", "a search of a guest's sites and forms on the learned potential PET-MAD (132 atoms): 65 s on 16 vCPUs (AMD EPYC).", "r²SCAN runs of the wide cell without a guest, in the DFT code, 2 runs (132 atoms): 42 to 160 s each on 16 vCPUs (AMD EPYC).", "r²SCAN relaxation and single point of a guest at one site, in the DFT code, 5 runs (132 atoms): 906 to 1,155 s each on 16 vCPUs (AMD EPYC).", "PBEsol search for the perfect crystal's volume, in the DFT code (1 atoms): 4 s on 8 vCPUs (AMD EPYC).", "PBEsol single points on r²SCAN's structures, in the DFT code, 3 runs (132 atoms): 224 to 635 s each on 16 vCPUs (AMD EPYC).", "RPBE search for the perfect crystal's volume, in the DFT code (1 atoms): 6 s on 8 vCPUs (AMD EPYC).", "RPBE single points on r²SCAN's structures, in the DFT code, 3 runs (132 atoms): 291 to 518 s each on 16 vCPUs (AMD EPYC)."]}